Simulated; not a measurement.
{"material": "Pt₂Ge on InGaP₂(001)", "family": "semiconductors under one contact", "design": {"semiconductor": "InGaP2", "face": "(001)", "contact": "Pt2Ge"}, "name": "Pt₂Ge on InGaP₂(001)", "semiconductor": "InGaP2", "semiconductor_face": "(001)", "contact": "Pt2Ge", "contact_structure": "Fe₂P type", "contact_space_group": "P-62m", "spin": "none, so any magnetic order is left out", "terminating_element": null, "segregated_element": null, "method": "Periodic cells of alternating semiconductor and contact, each with two interfaces and its own orientation of the contact, which takes the strain. The learned potential PET-MAD chose each cell's endings and arrangement. Our DFT code then relaxed all but the semiconductor's middle in r²SCAN (PAW, 480 eV). A barrier joins r²SCAN's Fermi level to the bulk's HSE06 band edges through the electrostatic potential in that middle, with spin–orbit coupling in the valence edge. It and the interface energy are means of the cell's two interfaces. The interface energy is against the bulk semiconductor and the strained contact, whose strain energy is the learned potential's, at the chemical potentials given, which are in the middle of any range that is left free, and against the pure element for any added atoms. That with no reservoir has each cell at the potentials that favour it least, of those that the two crystals allow with the difference between the two mixed elements held as given. A relaxation has settled once its forces are under 0.12 eV/Å and the next step promises under 0.03 eV, or once they are under 0.35 eV/Å and two steps have gained under 0.03 eV.", "check_against_measurements": {"summary": "The calculated electron barriers were compared with 84 published values, for cleanly laid metals and a few silicides on 16 semiconductors, and their difference between two semiconductors under one contact was 0.42 eV off (root mean square), or 0.38 eV without two partly finished cases. Diamond, SiC, GaN and ZnO were then set aside, as their barriers had been 0.6 to 1.2 eV off in separate checks of changing the contact, and on the other eleven it was 0.30 eV off, against 0.58 eV for predicting none, with barriers that were 0.16 eV too low on average, and nearly 0.4 eV on ZnS, ZnTe and CdTe. The difference between two contacts on one III–V crystal was worse than predicting none, and so was that between two nitrides or other such compounds on Si or Ge. On Ge, counting a later comparison, six of the seven contacts that were calculated under 0.35 eV measure 0.49 to 0.60. The ordered alloys, InAs, GaSb, AlSb, AlP, BP, BAs, BeTe, CdSe, the polar faces of CdS, compound contacts on any of these but Si and Ge, hole barriers, interface energies and the effect of changing the face are unchecked.", "properties": {"electron barrier": {"bar": "missed, with an error in a change of 0.42 eV, against a bar of 0.40 and 1.50 for predicting no change, once two partly finished cases are counted", "least_change_taken_as_resolved": "0.45 eV"}}, "failed": {"a barrier's change between two contacts on one III–V crystal": "an error in a change of 0.22 eV, against a bar of 0.40 and 0.17 for predicting no change", "a barrier's change between two nitrides or other such compounds on Si or Ge": "an error in a change of 0.36 eV, against a bar of 0.40 and 0.26 for predicting no change"}}, "notes": ["every interface is clean and at 0 K; the search lets the outer 3 to 4 Å of each crystal mix, which for a reactive metal can take up most or all of the contact, as that may be only 11 Å thick", "the search is short and can miss the lowest arrangement, and the barriers have no image lowering or band bending", "the k-mesh is shifted to leave out the zone's centre, so states at a band's very edge aren't sampled; a negative barrier means that the Fermi level lies in the band, and its size is rough", "VASP supplied the band edges' small steps from the k-mesh to the true extrema, and the spin–orbit shift", "the two mixed elements' chemical potentials differ as the energies of formation of InP and GaP do, or as nearly as the contact allows", "InGaP₂ is an ordered crystal, which stands for the alloy with equal parts"], "caution": "Some of these results are doubtful; see the notes after them.", "electron_barrier_eV": 1.09, "hole_barrier_eV": 0.64, "hse06_band_gap_eV": 1.73, "interface_energy_J_per_m2": 0.27, "interface_energy_with_no_reservoir_J_per_m2": 0.4, "values_are": "means over the cells", "cells_without_a_result": 0, "barrier_standard_error_eV": 0.14, "barrier_standard_error_is": "from the 0.14 eV by which such a contact's cells usually scatter", "chemical_potentials_against_the_elements_eV": {"In": -0.35, "Ga": -0.64, "P": -0.35, "Pt": -0.27, "Ge": -0.54}, "cells": [{"contact_face": "(10-10)", "contact_strains_percent": [6.6, -5.9], "area_angstrom2": 96.1, "formula": "Ga24Ge31In32P54Pt65", "electron_barrier_eV": 1.09, "hole_barrier_eV": 0.64, "interface_energy_J_per_m2": 0.27, "rough_electron_barriers_at_the_semiconductors_upper_and_lower_faces_from_the_field_in_its_middle_eV": [1.22, 0.96], "k_mesh": [4, 2, 1], "largest_force_eV_per_angstrom": 0.068, "relaxation_settled": true, "thickest_mixed_layer_angstrom": 3.3, "contact_atoms": 96, "contact_atoms_over_3.6_angstrom_from_the_semiconductors": 55, "structure_from_the_learned_potential": {"lattice_angstrom": [[8.004, 0.0, 0.0], [0.0, 12.006, 0.0], [3.76, -4.64, 42.442]], "species": ["Ge", "Ge", "Ge", "Ge", "Pt", "Pt", "Pt", "Pt", "Pt", "Pt", "Pt", "Pt", "Pt", "Ge", "Ge", "Pt", "Pt", "Ge", "In", "P", "P", "Pt", "Pt", "P", "Pt", "Pt", "P", "Pt", "P", "P", "In", "In", "In", "In", "In", "In", "P", "P", "P", "P", "P", "P", "Ga", "Ga", "Ga", "Ga", "Ga", "Ga", "P", "P", "P", "P", "P", "P", "In", "In", "In", "In", "In", "In", "P", "P", "P", "P", "P", "P", "Ga", "Ga", "Ga", "Ga", "Ga", "Ga", "P", "P", "P", "P", "P", "P", "In", "In", "In", "In", "In", "In", "P", "P", "P", "P", "P", "P", "Ga", "Ga", "Ga", "Ga", "Ga", "Ga", "P", "P", "P", "P", "P", "P", "In", "In", "In", "In", "In", "In", "P", "P", "P", "P", "P", "P", "Ga", "Ga", "Ga", "Ga", "Ga", "Ga", "P", "P", "P", "P", "P", "P", "In", "Pt", "In", "In", "Pt", "Pt", "In", "In", "Ge", "In", "Pt", "Ge", "Pt", "Ge", "Pt", "Pt", "Pt", "Pt", "Pt", "Pt", "In", "Pt", "Ge", "Pt", "Pt", "Pt", "Pt", "Pt", "Ge", "Ge", "Ge", "Ge", "Pt", "Pt", "Pt", "Pt", "Ge", "Ge", "Ge", "Ge", "Pt", "Pt", "Pt", "Pt", "Pt", "Pt", "Pt", "Pt", "Ge", "Ge", "Ge", "Ge", "Pt", "Pt", "Pt", "Pt", "Pt", "Pt", "Pt", "Pt", "Ge", "Ge", "Ge", "Ge", "Pt", "Pt", "Pt", "Pt", "Pt", "Pt", "Pt", "Pt", "Ge", "Ge", "Ge", "Ge", "Pt", "Pt", "Pt", "Pt"], "cartesian_positions_angstrom": [[4.216, 1.429, -15.662], [2.385, 4.427, -15.263], [-0.298, 7.502, -15.272], [6.123, 10.365, -15.259], [6.269, 2.75, -15.675], [4.807, 4.995, -14.933], [3.288, 11.096, -14.932], [7.495, 0.358, -14.744], [5.083, 7.856, -14.626], [7.657, 5.093, -14.67], [2.109, 6.882, -14.798], [0.671, 9.757, -14.598], [1.041, 2.688, -14.078], [1.546, 0.141, -13.494], [2.966, 8.96, -13.546], [3.568, 1.521, -13.29], [5.068, 10.054, -12.936], [4.43, 6.25, -12.757], [6.42, 2.2, -13.03], [7.525, 9.62, -12.52], [7.628, 5.702, -12.453], [1.987, 5.519, -12.294], [4.423, 3.9, -12.197], [2.169, 3.234, -12.142], [6.299, 7.672, -11.949], [1.257, 8.165, -12.002], [4.478, 11.991, -11.816], [6.807, 11.719, -11.622], [6.514, 4.177, -11.198], [1.127, 11.892, -11.212], [1.956, 1.924, -9.922], [1.94, 9.797, -9.998], [1.939, 6.499, -9.871], [6.003, 9.572, -9.911], [6.199, 1.748, -9.887], [6.014, 6.24, -9.7], [4.051, 1.996, -8.476], [3.957, 9.966, -8.431], [3.929, 6.054, -8.329], [7.99, 9.948, -8.315], [0.045, 6.065, -8.232], [0.065, 2.018, -8.23], [0.014, -0.038, -7.016], [0.016, 4.03, -6.989], [0.0, 8.041, -6.939], [4.005, 12.002, -7.11], [3.993, 3.986, -7.089], [3.979, 8.035, -7.008], [5.989, -0.005, -5.741], [5.984, 4.008, -5.735], [5.976, 8.009, -5.695], [2.033, 11.993, -5.733], [2.029, 3.997, -5.715], [2.01, 8.013, -5.676], [6.003, 10.005, -4.164], [6.003, 2.001, -4.164], [6.003, 6.003, -4.164], [2.001, 10.005, -4.164], [2.001, 2.001, -4.164], [2.001, 6.003, -4.164], [8.004, 10.005, -2.616], [0.0, 2.001, -2.616], [0.0, 6.003, -2.616], [4.002, 10.005, -2.616], [4.002, 2.001, -2.616], [4.002, 6.003, -2.616], [0.0, 0.0, -1.308], [0.0, 4.002, -1.308], [0.0, 8.004, -1.308], [4.002, 12.006, -1.308], [4.002, 4.002, -1.308], [4.002, 8.004, -1.308], [6.003, 0.0, 0.0], [6.003, 4.002, 0.0], [6.003, 8.004, 0.0], [2.001, 12.006, 0.0], [2.001, 4.002, 0.0], [2.001, 8.004, 0.0], [6.003, 10.005, 1.549], [6.003, 2.001, 1.549], [6.003, 6.003, 1.549], [2.001, 10.005, 1.549], [2.001, 2.001, 1.549], [2.001, 6.003, 1.549], [8.004, 10.005, 3.098], [0.0, 2.001, 3.098], [0.0, 6.003, 3.098], [4.002, 10.005, 3.098], [4.002, 2.001, 3.098], [4.002, 6.003, 3.098], [0.0, 0.0, 4.406], [0.0, 4.002, 4.406], [0.0, 8.004, 4.406], [4.002, 12.006, 4.406], [4.002, 4.002, 4.406], [4.002, 8.004, 4.406], [5.999, 0.002, 5.692], [5.997, 3.99, 5.721], [5.995, 8.011, 5.721], [2.007, 12.003, 5.685], [2.008, 3.98, 5.723], [2.01, 7.996, 5.702], [2.021, 10.014, 7.241], [2.022, 5.999, 7.26], [5.984, 6.0, 7.272], [5.985, 10.034, 7.274], [5.994, 1.976, 7.282], [2.009, 1.961, 7.282], [0.019, 10.029, 8.754], [0.009, 6.007, 8.78], [-0.001, 1.922, 8.806], [3.982, 10.068, 8.829], [4.002, 1.918, 8.853], [3.994, 5.995, 8.861], [0.022, 3.966, 10.01], [8.0, 8.044, 10.035], [4.009, 8.071, 10.104], [3.982, 3.924, 10.114], [7.99, 11.937, 10.189], [3.955, -0.023, 10.322], [6.055, 3.887, 11.313], [1.971, 8.171, 11.376], [6.048, 8.176, 11.389], [1.959, 3.9, 11.417], [6.036, 11.726, 11.563], [1.898, 0.088, 11.652], [6.074, 5.995, 12.683], [1.636, 10.001, 12.8], [6.524, 1.882, 12.839], [1.992, 6.06, 12.848], [1.422, 2.189, 12.892], [6.316, 9.883, 13.021], [3.802, 8.718, 13.749], [3.608, 3.476, 14.057], [0.167, 8.601, 14.223], [2.373, 0.109, 14.51], [4.193, 6.079, 14.519], [0.468, 3.791, 14.599], [7.86, 6.161, 14.674], [6.721, 11.355, 14.973], [4.938, 1.284, 14.977], [0.01, 1.394, 15.239], [5.992, 8.206, 15.324], [6.091, 3.993, 15.461], [1.84, 9.634, 15.792], [4.521, 10.592, 15.556], [2.175, 7.004, 16.061], [2.028, 3.124, 16.424], [4.47, 2.672, 16.925], [3.249, 0.466, 17.253], [7.89, 11.032, 17.125], [3.945, 5.138, 17.138], [7.931, 8.192, 17.369], [1.123, 5.456, 17.899], [5.356, 7.199, 17.413], [0.806, 1.27, 17.591], [3.432, 10.03, 17.72], [7.054, 4.262, 17.697], [3.351, 6.909, 19.236], [5.317, 3.341, 19.154], [1.518, 9.71, 19.269], [6.903, 0.885, 19.213], [7.109, 10.466, 19.435], [0.855, 7.346, 19.548], [4.39, 0.963, 19.414], [2.987, 4.402, 19.392], [5.162, 9.023, 19.126], [6.637, 6.184, 19.3], [1.89, 0.382, 19.717], [0.758, 3.071, 19.322], [7.151, 8.416, 21.095], [1.363, 5.33, 21.079], [5.243, 11.297, 21.034], [3.198, 2.494, 20.998], [4.79, 7.622, 21.308], [7.016, 4.629, 21.334], [2.88, 10.554, 21.292], [0.716, 1.668, 21.524], [0.286, 11.081, 21.674], [2.318, 8.043, 21.556], [6.316, 2.25, 21.493], [4.581, 5.124, 21.387], [5.396, 9.442, 23.101], [7.603, 6.479, 23.095], [3.082, 0.527, 23.051], [1.546, 3.367, 23.202], [8.123, 8.994, 23.32], [1.942, 5.838, 23.449], [5.525, 11.942, 23.422], [4.094, 3.194, 23.124], [2.491, 9.792, 23.657], [4.123, 6.875, 23.65], [7.651, 1.077, 23.746], [6.418, 3.944, 23.717], [6.399, 7.921, 25.128], [0.397, 4.952, 25.423], [4.405, 11.067, 25.518], [1.872, 1.993, 25.504], [1.529, 11.701, 24.92], [4.037, 8.631, 25.496], [7.386, 2.653, 25.686], [5.722, 5.595, 25.462], [7.284, 10.672, 25.152], [1.665, 7.613, 25.3], [4.845, 1.855, 25.041], [3.468, 4.514, 25.206]]}, "structure_relaxed_in_r2scan": {"lattice_angstrom": [[8.004, 0.0, 0.0], [0.0, 12.006, 0.0], [3.633, -4.439, 42.497]], "species": ["Ge", "Ge", "Ge", "Ge", "Pt", "Pt", "Pt", "Pt", "Pt", "Pt", "Pt", "Pt", "Pt", "Ge", "Ge", "Pt", "Pt", "Ge", "In", "P", "P", "Pt", "Pt", "P", "Pt", "Pt", "P", "Pt", "P", "P", "In", "In", "In", "In", "In", "In", "P", "P", "P", "P", "P", "P", "Ga", "Ga", "Ga", "Ga", "Ga", "Ga", "P", "P", "P", "P", "P", "P", "In", "In", "In", "In", "In", "In", "P", "P", "P", "P", "P", "P", "Ga", "Ga", "Ga", "Ga", "Ga", "Ga", "P", "P", "P", "P", "P", "P", "In", "In", "In", "In", "In", "In", "P", "P", "P", "P", "P", "P", "Ga", "Ga", "Ga", "Ga", "Ga", "Ga", "P", "P", "P", "P", "P", "P", "In", "In", "In", "In", "In", "In", "P", "P", "P", "P", "P", "P", "Ga", "Ga", "Ga", "Ga", "Ga", "Ga", "P", "P", "P", "P", "P", "P", "In", "Pt", "In", "In", "Pt", "Pt", "In", "In", "Ge", "In", "Pt", "Ge", "Pt", "Ge", "Pt", "Pt", "Pt", "Pt", "Pt", "Pt", "In", "Pt", "Ge", "Pt", "Pt", "Pt", "Pt", "Pt", "Ge", "Ge", "Ge", "Ge", "Pt", "Pt", "Pt", "Pt", "Ge", "Ge", "Ge", "Ge", "Pt", "Pt", "Pt", "Pt", "Pt", "Pt", "Pt", "Pt", "Ge", "Ge", "Ge", "Ge", "Pt", "Pt", "Pt", "Pt", "Pt", "Pt", "Pt", "Pt", "Ge", "Ge", "Ge", "Ge", "Pt", "Pt", "Pt", "Pt", "Pt", "Pt", "Pt", "Pt", "Ge", "Ge", "Ge", "Ge", "Pt", "Pt", "Pt", "Pt"], "cartesian_positions_angstrom": [[4.365, 1.26, -15.665], [2.615, 4.118, -15.313], [0.396, 7.391, -15.401], [6.278, 10.184, -15.343], [6.381, 2.661, -15.731], [4.964, 4.941, -14.963], [3.245, 11.121, -14.932], [7.444, 0.307, -14.792], [5.084, 7.978, -14.68], [7.755, 5.088, -14.684], [2.603, 6.555, -14.819], [0.667, 9.773, -14.506], [1.003, 2.696, -14.071], [1.458, 0.119, -13.491], [3.004, 8.96, -13.572], [3.492, 1.52, -13.316], [5.085, 10.117, -12.973], [4.377, 6.253, -12.824], [6.372, 2.201, -13.075], [7.452, 9.602, -12.526], [7.638, 5.698, -12.496], [1.922, 5.49, -12.315], [4.355, 3.875, -12.262], [2.103, 3.223, -12.097], [6.292, 7.644, -12.006], [1.257, 8.227, -12.065], [4.475, 12.036, -11.868], [6.787, 11.71, -11.597], [6.433, 4.193, -11.278], [1.099, 11.898, -11.177], [1.935, 1.914, -9.894], [1.937, 9.788, -10.016], [1.912, 6.517, -9.922], [6.004, 9.519, -9.902], [6.186, 1.74, -9.882], [5.976, 6.237, -9.732], [4.043, 1.999, -8.474], [3.955, 9.976, -8.445], [3.893, 6.059, -8.355], [7.99, 9.947, -8.317], [0.023, 6.065, -8.263], [0.049, 2.038, -8.225], [0.006, -0.038, -7.019], [0.001, 4.052, -6.984], [-0.015, 8.031, -6.944], [4.004, 12.004, -7.109], [3.979, 3.996, -7.097], [3.962, 8.035, -7.02], [5.986, -0.005, -5.743], [5.971, 4.015, -5.74], [5.961, 8.01, -5.701], [2.027, 11.997, -5.739], [2.018, 4.0, -5.72], [1.995, 8.012, -5.681], [6.003, 10.005, -4.164], [6.003, 2.001, -4.164], [6.003, 6.003, -4.164], [2.001, 10.005, -4.164], [2.001, 2.001, -4.164], [2.001, 6.003, -4.164], [8.004, 10.005, -2.616], [0.0, 2.001, -2.616], [0.0, 6.003, -2.616], [4.002, 10.005, -2.616], [4.002, 2.001, -2.616], [4.002, 6.003, -2.616], [0.0, 0.0, -1.308], [0.0, 4.002, -1.308], [0.0, 8.004, -1.308], [4.002, 12.006, -1.308], [4.002, 4.002, -1.308], [4.002, 8.004, -1.308], [6.003, 0.0, 0.0], [6.003, 4.002, 0.0], [6.003, 8.004, 0.0], [2.001, 12.006, 0.0], [2.001, 4.002, 0.0], [2.001, 8.004, 0.0], [6.003, 10.005, 1.549], [6.003, 2.001, 1.549], [6.003, 6.003, 1.549], [2.001, 10.005, 1.549], [2.001, 2.001, 1.549], [2.001, 6.003, 1.549], [8.004, 10.005, 3.098], [0.0, 2.001, 3.098], [0.0, 6.003, 3.098], [4.002, 10.005, 3.098], [4.002, 2.001, 3.098], [4.002, 6.003, 3.098], [0.0, 0.0, 4.406], [0.0, 4.002, 4.406], [0.0, 8.004, 4.406], [4.002, 12.006, 4.406], [4.002, 4.002, 4.406], [4.002, 8.004, 4.406], [5.999, 0.004, 5.699], [5.998, 3.988, 5.726], [5.995, 8.017, 5.727], [2.003, 12.008, 5.686], [2.002, 3.981, 5.73], [2.006, 7.999, 5.709], [2.015, 10.019, 7.235], [2.006, 5.999, 7.263], [5.968, 6.0, 7.265], [5.977, 10.037, 7.28], [5.991, 1.977, 7.284], [2.007, 1.959, 7.282], [0.017, 10.046, 8.762], [-0.015, 6.015, 8.788], [-0.002, 1.923, 8.816], [3.97, 10.07, 8.824], [3.997, 1.911, 8.848], [3.983, 5.987, 8.851], [-0.013, 3.97, 10.019], [7.956, 8.061, 10.038], [3.979, 8.062, 10.072], [3.963, 3.917, 10.099], [7.995, 11.945, 10.209], [3.987, -0.026, 10.311], [6.015, 3.85, 11.324], [1.948, 8.138, 11.352], [5.984, 8.18, 11.372], [1.945, 3.905, 11.405], [6.038, 11.727, 11.571], [1.956, 0.086, 11.637], [5.982, 5.992, 12.633], [1.698, 9.986, 12.758], [6.531, 1.86, 12.898], [1.963, 6.045, 12.83], [1.427, 2.176, 12.879], [6.263, 9.876, 13.044], [3.804, 8.654, 13.768], [3.602, 3.446, 14.057], [0.165, 8.57, 14.136], [2.449, 0.062, 14.447], [4.174, 6.049, 14.556], [0.376, 3.725, 14.556], [7.806, 6.126, 14.587], [6.743, 11.294, 15.022], [4.959, 1.285, 15.03], [0.119, 1.285, 15.238], [6.018, 8.236, 15.346], [6.081, 3.991, 15.53], [1.862, 9.517, 15.764], [4.494, 10.59, 15.548], [2.066, 6.861, 16.023], [1.977, 3.208, 16.41], [4.458, 2.692, 16.962], [3.39, 0.442, 17.318], [8.028, 11.024, 17.119], [3.95, 5.13, 17.207], [7.93, 8.202, 17.442], [1.114, 5.465, 18.02], [5.399, 7.19, 17.401], [0.935, 1.253, 17.573], [3.399, 9.976, 17.706], [7.037, 4.255, 17.759], [3.409, 6.808, 19.304], [5.276, 3.343, 19.236], [1.518, 9.75, 19.318], [6.932, 0.873, 19.278], [7.085, 10.409, 19.316], [0.908, 7.38, 19.614], [4.4, 0.979, 19.535], [2.943, 4.34, 19.455], [5.114, 8.989, 19.108], [6.669, 6.233, 19.34], [1.898, 0.399, 19.78], [0.773, 3.029, 19.272], [7.111, 8.47, 21.131], [1.267, 5.301, 21.149], [5.376, 11.256, 21.014], [3.157, 2.462, 21.139], [4.85, 7.446, 21.273], [6.86, 4.755, 21.433], [2.968, 10.599, 21.269], [0.754, 1.761, 21.542], [0.187, 11.112, 21.685], [2.397, 8.08, 21.543], [6.396, 2.356, 21.539], [4.376, 5.006, 21.554], [5.001, 9.373, 22.96], [7.548, 6.54, 23.158], [3.62, 0.468, 23.148], [1.475, 3.465, 23.38], [7.986, 9.044, 23.339], [1.918, 5.9, 23.446], [5.958, 11.632, 23.467], [3.926, 3.032, 23.372], [2.262, 9.953, 23.567], [4.114, 6.862, 23.693], [7.857, 1.118, 23.741], [6.145, 4.097, 23.771], [6.337, 8.14, 25.112], [0.237, 5.13, 25.474], [4.455, 11.107, 25.562], [2.038, 2.202, 25.777], [1.844, 11.968, 24.95], [3.917, 8.72, 25.437], [7.517, 2.774, 25.582], [5.69, 5.799, 25.536], [7.569, 10.771, 25.255], [1.623, 7.692, 25.254], [5.213, 1.776, 25.094], [3.474, 4.657, 25.332]]}}], "notes_on_the_results": {"notes": ["in its cell the two crystals have mixed, so the interface isn't abrupt: the barrier there is that of the mixed layer found, and not of the contact's own crystal and face, and the interface energy includes the heat of that reaction, as far as this thin cell and short search let it go", "the search could add or remove atoms at the chemical potentials given, as if from a reservoir, and the interface energy includes what that gained; had the two crystals been their only source, with pure elements left over or the alloy's proportions shifted, the same cells would give 0.40 J/m², or less if those elements reacted in turn", "along (001) this ordered alloy is a stack of pure planes, and the search tried only three of each face's four endings, so which parent compound's layer meets the contact, and a surplus of up to a plane, may come from that limit or from only a slight preference"]}, "run_times": ["structure search with the learned potential PET-MAD (206 atoms): 1,077 s on 16 vCPUs (AMD EPYC).", "r²SCAN relaxation in our DFT code (206 atoms): 521 s on 60 vCPUs (Intel Xeon).", "r²SCAN single point in our DFT code (206 atoms): 503 s on 60 vCPUs (Intel Xeon)."]}